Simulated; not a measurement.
{"formula": "AlN", "space_group": "P6_3mc", "property": "the band gap in LAK, TASK, mTASK or HLE17, semilocal stand-ins for a hybrid", "method": {"name": "a meta-GGA made for gaps, starting from the crystal as relaxed in r²SCAN", "program": "VASP 6.6.1", "settings": {"functional": "LAK"}, "run_in": "LAK", "in_general": "Each meta-GGA is self-consistent on the ground state's structure and magnetic order, without spin–orbit coupling. In our tests against measured gaps, mean errors for s–p semiconductors and wide-gap insulators were: TASK +0.1 and −0.5 eV, mTASK +0.4 and +0.5, LAK −0.2 and −2.4, HLE17 −0.3 and −1.7, and r²SCAN −0.6 and −2.5. All were low for oxides with empty d shells, and TASK averaged −0.7 in oxides and fluorides. VASP gives the levels, and our own scripts find the band edges. Any check in GPAW calls Libxc through a wrapper of our own for LAK and HLE17, and makes some of its PAW files afresh."}, "structure": {"cell": {"a": 3.107, "c": 4.978}, "sites": [["Al", "2b", "1/3", "2/3", 0], ["N", "2b", "1/3", "2/3", 0.3816]], "relaxed_in": "r²SCAN", "starting_structure": "a measured one from the Crystallography Open Database"}, "values": {"band_gap_in_LAK_in_eV": 5.39, "excess_of_the_least_direct_gap_over_the_band_gap_in_LAK_in_eV": 0}, "notes_on_the_results": {"notes": ["Band gap in LAK, by VASP, on the structure that r²SCAN gave: 5.39 eV, direct, at Γ.", "Band gap in r²SCAN itself, by our DFT code in the ground state: 4.88 eV, direct, at Γ."]}, "run_times": {"this_calculation": ["VASP, LAK ground state and band-edge search (4 atoms, 320 k-points): 33 s on 16 vCPUs (AMD EPYC)."]}}